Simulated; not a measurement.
{"formula": "CaRh3Ge7", "space_group": "R-3c", "property": "plasma frequency and Fermi velocity", "method": {"name": "r²SCAN", "program": "The DFT code and BoltzTraP2 26.3.1", "known_error": "In our tests on 28 metals, its plasma frequencies missed the measured ones by 13% in the median and were mostly too high, most of all in the magnets Fe and FeSn, at 1.7 and 2.6 times the measured."}, "notes": ["BoltzTraP2 interpolated the bands from 489 irreducible k-points. The sums over the Fermi surface are at 300 K, without spin–orbit coupling. The plasma frequency is Drude's, unscreened. All electrons are taken to have one mean free path λ, which isn't calculated. Correlations that make electrons heavier are left out."], "structure": {"cell": {"a": 7.878, "c": 20.66}, "sites": [["Ca", "6b", 0, 0, 0], ["Rh", "18e", 0.3182, 0, 0.25], ["Ge", "6a", 0, 0, 0.25], ["Ge", "36f", 0.0139, 0.2087, 0.136]], "relaxed_in": "r²SCAN", "starting_structure": "a calculated one from the Alexandria database"}, "values": {"plasma_frequency_eV": 2.71, "rms_fermi_velocity_1e5_m_per_s": 4.24, "resistivity_times_mean_free_path_1e-16_ohm_m2": 30.9, "lowest_plasma_frequency_eV": 2.0, "highest_plasma_frequency_eV": 3.0, "resistivity_times_mean_free_path_along_best_axis_1e-16_ohm_m2": 25.8, "resistivity_times_mean_free_path_along_worst_axis_1e-16_ohm_m2": 50.5}, "ground_state": {"method": "r²SCAN", "program": "dft", "energy_above_hull_meV_per_atom": 33, "magnetic_order": "none"}, "notes_on_the_results": {"notes": ["The plasma frequency is 3.00 eV in the ab plane and 2.00 along c, with a root mean square of 2.71. On their own k-mesh, these sums have 0.26 states per eV and atom at the Fermi level.", "The resistivity times λ is 25.8 × 10⁻¹⁶ Ω m² in the ab plane and 50.5 along c, with a harmonic mean of 30.9."]}, "run_times": {"this_property": ["r²SCAN single point with band energies, 7 runs (22 atoms, 5×5×5 k-mesh): from 13 s (bands at 32 k-points) to 52 s (bands at 189 k-points) on 16 vCPUs, summing to 4.0 min.", "BoltzTraP2, band interpolation and Boltzmann transport, 4 runs (22 atoms, 6 bands): from 2 s (80 irreducible k-points) to 3 s (489 irreducible k-points) on 4 vCPUs (AMD EPYC), summing to 11 s.", "Together these used 65 vCPU-minutes."]}}